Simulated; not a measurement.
{"film": "amorphous In–Zn oxide (In:Zn = 1:2)", "defect": "one added H", "method": "Plane-wave PAW DFT in VASP 6.6.1, with the potentials In_d, Ga_d_GW, Zn, O and H, at 450 eV, in a periodic amorphous cell of about 72 metal atoms, made self-consistent at the one k-point (¼, ¼, ¼). Each run begins with a rough one in PBEsol, which in a charged cell gives a BRMIX warning, as it starts from neutral atoms. Every run is a single point at a structure that r²SCAN relaxed in our DFT code, in a cell that a learned potential had quenched. A defect's structure is a minimum from a search about one site. It needn't be the lowest there, nor its charge the stable one. The cell has one defect for about 100 O, and a uniform background cancels any charge. Its O are matched to the perfect film's by the least movement, which also names any vacant site, and a distance from the defect is from the nearest of that site and its H. r²SCAN and LAK are meta-GGAs, and HSE06 is a screened hybrid. A quadrupole coupling, as NMR sees it, is C_Q = eQV_zz/h, where V_zz is the largest principal value in size of the electric field gradient at the nucleus, with the atoms at rest and no spin. η is that tensor's asymmetry, from 0 to 1, and near 1 the sign of C_Q means little. Q is 2.85783 for ²H, −25.58 for ¹⁷O, 772 for ¹¹⁵In, 107 for ⁷¹Ga and 122 for ⁶⁷Zn, in mb (Pyykkö, Mol. Phys. 116, 1328, 2018), the last good to 8%. The cores are frozen, so their polarisation is left out. The atoms described are any H, any hydroxyl's O, the nearest metal to any H on metal and, where electrons are trapped, the nearby metal or pair of metals whose spheres gain most s electrons in r²SCAN. Beside an H, those must also match the metals that hold the electrons in our DFT code. If that leaves no O or no metal, the most changed one is added, which is that within 4 Å whose 1s level the defect moves most, up or down. In, Ga and Zn count as bonded to O within 2.65, 2.35 and 2.5 Å, and to H within 2.45, 2.2 and 2.25, and H to O within 1.3.", "film's_making": "The film is modelled by 7 cubic, periodic and stoichiometric cells of 156 atoms, with no surface and no hydrogen of their own. A learned potential cooled each from a melt, at 10 K/ps from 1,900 to 700 K, at no pressure. 1 more of this film's cells was dropped for beginning to crystallise. r²SCAN relaxed the cells to zero pressure, though a cube keeps a shear stress of about 1 GPa, and aged them: it put a vacancy (neutral, and +2) or a proton at each O, or a hydride beside each metal atom, relaxed, undid that and relaxed again, and kept any form that was over 0.04 eV lower with no O–O or metal–metal bond. A wider search can still find lower ones. A sputtered or ALD film isn't made so, and its structure may differ.", "known_errors": "Against PySCF's r²SCAN with all electrons in 11 small molecules, the gradients at In, Ga and Zn were on average 10 to 12% too small with the usual potentials, and 2 to 4% with semicore ones, which free the next s and p shells. With either they were about 4% too small at O, and 3% too large at H. In four cells of amorphous InGaZnO₄, semicore potentials raised In's by 10%, Ga's by 9% and Zn's by 4%. No value here is corrected for that. In five defects' cells with the usual potentials, a cutoff of 600 eV or four k-points moved an element's in r²SCAN by under 1% on average. No larger cell was tried, and no second code has repeated a film.", "lab_check": "Against seven measured couplings of Zn, Ga and O in crystalline oxides and hydroxides, r²SCAN's median miss was 20%, which misses our bar of 15%, LAK's 20% and HSE06's 18%. r²SCAN's were 20 to 26% too small at three Ga, 43% at the one Zn, and up to 17% too large at three O. With semicore potentials, which we tried afterwards, its median miss was 18%. We found none at In or H, or in a film.", "series": "Quadrupole couplings: added H atoms in amorphous In–Zn oxide (In:Zn = 1:2)", "cell": {"name": "cell 6, site 135", "atoms_with_no_defect": "In24 Zn48 O84", "side_Å": 12.61, "film's_density_g/cm³": 6.17}, "charge": "−1", "hydrogen_is": "a hydroxyl", "atoms_within_4_Å_of_the_defect_or_described_below,_by_their_numbers_in_this_cell,_xyz_in_Å": "H 156: 0.00 0.00 0.00; O 76: -0.13 -0.23 0.94; O 113: 0.67 0.97 -1.60; Zn 25: 0.24 1.60 1.84; O 91: -2.48 0.51 -0.42; Zn 52: 1.17 -1.72 1.60; Zn 41: -2.27 -0.65 1.20; In 1: 2.53 0.85 -0.22; In 0: -1.38 0.66 -2.20; O 148: -0.72 -1.38 -2.19; Zn 35: -0.69 -2.60 -0.67; Zn 47: 1.28 -0.79 -2.62; O 96: 2.75 -0.86 0.95; O 135: 1.91 2.23 1.15; O 106: -1.15 2.90 1.42; O 99: 0.87 -3.30 0.52; O 80: -2.17 -2.62 0.64; O 150: 3.19 -0.36 -1.81; Zn 34: 1.45 2.68 -2.23; O 77: -0.06 1.01 3.65; In 21: -3.05 2.25 0.69; O 97: -3.09 0.79 2.31; Zn 27: -1.65 -2.60 2.62; Zn 50: -0.33 -0.91 3.89", "about_this_form": ["In r²SCAN this form's highest filled level lies over the conduction edge or within 0.3 eV of it, so in a larger cell the band may take its electrons.", "Its H is bonded as at charge +1, and metals nearby trap the two further electrons. Except in Ga-rich films with no In, such forms nearly always lie over their site's form at +1 in HSE06, even with the Fermi level at the conduction edge.", "The film doesn't go back once this defect is undone, so its changes include a lasting rearrangement."], "nuclei": [{"nucleus": "²H of atom 156", "is": "a hydroxyl's H", "neighbours_(and_how_many_O_each_metal_has)": "nearest O at 0.976 and 1.99 Å; its O has Zn at 2.07 Å (4 O), Zn at 2.09 Å (4 O), Zn at 2.20 Å (4 O)", "C_Q_MHz": {"r²SCAN": 0.266, "LAK": 0.266, "HSE06": 0.268}, "η": {"r²SCAN": 0.01, "LAK": 0.02, "HSE06": 0.01}}, {"nucleus": "¹⁷O of atom 76", "is": "a hydroxyl's O", "neighbours_(and_how_many_O_each_metal_has)": "Zn at 2.07 Å (4 O), Zn at 2.09 Å (4 O), Zn at 2.20 Å (4 O); H at 0.976 Å", "from_the_defect_Å": 0.98, "in_the_perfect_film": "Zn at 1.93 Å (4 O), Zn at 1.97 Å (4 O), Zn at 2.00 Å (5 O), Zn at 2.03 Å (4 O)", "moved_from_there_Å": 1.63, "in_the_perfect_film_in_r²SCAN": {"C_Q_MHz": 1.74, "η": 0.99}, "C_Q_MHz": {"r²SCAN": -5.89, "LAK": -6.24, "HSE06": -5.96}, "η": {"r²SCAN": 0.26, "LAK": 0.25, "HSE06": 0.26}}, {"nucleus": "⁶⁷Zn of atom 27", "is": "a metal with a share of the trapped electrons", "neighbours": "O at 1.96, 2.04 and 2.17 Å; nearest metal Zn at 2.48 Å", "from_the_defect_Å": 4.04, "in_the_perfect_film": "O at 1.92, 1.93, 2.02 and 2.09 Å; nearest metal Zn at 2.57 Å", "moved_from_there_Å": 0.29, "s_electrons_gained_in_r²SCAN": 0.09, "in_the_perfect_film_in_r²SCAN": {"C_Q_MHz": -24.0, "η": 0.79}, "C_Q_MHz": {"r²SCAN": 24.0, "LAK": 24.6, "HSE06": 24.6}, "η": {"r²SCAN": 0.65, "LAK": 0.71, "HSE06": 0.71}}, {"nucleus": "⁶⁷Zn of atom 50", "is": "a metal with a share of the trapped electrons", "neighbours": "O at 1.96, 1.99 and 2.02 Å; nearest metal Zn at 2.49 Å", "from_the_defect_Å": 4.01, "in_the_perfect_film": "O at 1.96, 1.97, 2.00 and 2.01 Å; nearest metal Zn at 2.71 Å", "moved_from_there_Å": 0.34, "s_electrons_gained_in_r²SCAN": 0.07, "in_the_perfect_film_in_r²SCAN": {"C_Q_MHz": 32.9, "η": 0.13}, "C_Q_MHz": {"r²SCAN": -14.8, "LAK": -14.3, "HSE06": -14.2}, "η": {"r²SCAN": 0.74, "LAK": 0.75, "HSE06": 0.7}}], "other_atoms_within_4_Å": {"columns": "the atom (and its neighbours), its distance from the defect in Å, C_Q in MHz in the perfect film in r²SCAN, the same here in r²SCAN, LAK and HSE06, and η here in r²SCAN", "rows": ["O 113 (In2Zn2) 1.99 -2.59 2.58 2.39 2.77 0.82", "Zn 25 (4 O) 2.45 33.1 19.8 20.1 20.1 0.62", "O 91 (In2Zn2) 2.57 -2.56 -2.47 -2.33 -2.59 0.58", "Zn 52 (4 O) 2.62 19.9 18.9 19.1 19.1 0.54", "Zn 41 (4 O, was 5 O) 2.65 12.6 19.7 20.5 20.7 0.82", "In 1 (5 O) 2.68 376 471 464 496 0.39", "In 0 (5 O) 2.68 223 246 243 263 0.65", "O 148 (InZn3) 2.68 2.27 2.36 2.23 2.41 0.61", "Zn 35 (4 O) 2.77 19.6 16.4 16.8 16.7 0.75", "Zn 47 (5 O) 3.02 11.2 12.1 12.4 12.1 0.62", "O 96 (InZn2) 3.03 5.34 3.52 3.27 3.71 0.82", "O 135 (InZn2) 3.15 3.99 4.81 4.44 5.05 0.10", "O 106 (In2Zn2) 3.42 -2.05 1.25 1.21 1.32 0.43", "O 99 (InZn3) 3.45 3.82 3.75 3.54 3.91 0.58", "O 80 (Zn4) 3.46 1.98 3.21 2.98 3.24 0.76", "O 150 (In2Zn2) 3.68 -2.04 -1.92 -1.73 -2.10 0.81", "Zn 34 (4 O) 3.78 -15.7 -14.3 -14.6 -15.0 0.32", "O 77 (Zn4) 3.79 4.68 -2.60 2.48 2.66 1.00", "In 21 (6 O) 3.86 108 116 113 120 0.50", "O 97 (In2Zn2) 3.94 -1.22 -1.11 -1.05 -1.11 0.87"]}, "run_times": ["r²SCAN ground state, with core levels and field gradients, in VASP, 2 runs (156 to 157 atoms): 397 to 554 s each on 16 vCPUs (AMD EPYC).", "LAK ground state, with core levels and field gradients, in VASP (157 atoms): 591 s on 16 vCPUs (Intel Xeon).", "HSE06 ground state, with core levels and field gradients, in VASP (157 atoms): 3,575 s on 16 vCPUs (AMD EPYC)."]}